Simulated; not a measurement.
{"material": "P6₃/mmc RhTe(10-10) on Fm-3m Ag(110)", "family": "joints between two conductors", "design": {"substrate": "Ag", "film": "RhTe", "fit": 1}, "method": "One abrupt interface between two stoichiometric slabs in vacuum, at 0 K, with the film strained to the substrate. Indices are on the axes of each space group's standard setting. Each crystal was relaxed beforehand in r²SCAN+rVV10 in VASP. The learned potential PET-MAD ranked its faces and endings, and with D3 chose the arrangement, and but for magnetic metals and some other magnets set the film's thinning and inner displacements and each slab's far face, which DFT holds as they are. r²SCAN+rVV10 in our DFT code (PAW, 480 eV, dipole correction) relaxed up to 6 Å on each side of the interface, and the same atoms of each slab alone, for up to three pairs of endings. The values are those of the pair with the highest work of separation less the cost of its two cuts, which is the potential's less what the bare slabs gain in DFT.", "check_against_measurements": {"summary": "The works were compared with published values for 30 pairs. The 6 pairs of solid elements, whose values rest on estimated surface energies, were 0.27 J/m² off (root mean square), but the 24 of a metal on a carbide, nitride or boride, mostly measured as liquid drops and then raised by 28% (the median by which the solid metals' calculated surface energies exceed their liquids' measured surface tensions), were 1.3 J/m² too high on average, and their differences hardly beat predicting none (1.15 against 1.26 J/m²). The work functions of 41 faces, nearly all of elements, were 0.31 eV off, and 0.11 eV too low on average. Works between other compounds, and the distance, are unchecked. About a fifth of the library was added after this comparison: most of its magnets, ordered alloys and semimetals, every crystal of over 24 atoms, and those with Pr, Nd or a noble gas.", "properties": {"work of separation": {"bar": "missed, with an error in a change of 1.18 J/m², against a bar of 0.45 and 1.44 for predicting no change", "least_change_taken_as_resolved": "1.45 J/m²"}, "contact potential": {"bar": "missed, with an error in a change of 0.41 eV, against a bar of 0.30 and 0.82 for predicting no change", "least_change_taken_as_resolved": "0.45 eV"}}}, "warnings": ["Nothing tests how far the two crystals would react in time, or whether this interface could be grown. Other faces, endings or oxygen contents can give very different values."], "substrate": {"formula": "Ag", "space_group": "Fm-3m", "lattice_lengths_A": [4.083, 4.083, 4.083], "face": "(110)", "cells_in_the_ending": 1, "outer_planes_before_relaxing": "Ag, Ag at 1.4 Å, Ag at 2.9 Å", "bare_work_function_eV": 4.22}, "film": {"formula": "RhTe", "space_group": "P6_3/mmc", "lattice_lengths_A": [4.006, 4.006, 5.693], "face": "(10-10)", "cells_in_the_ending": 1, "outer_planes_before_relaxing": "Te, Rh₂ at 1.2 Å, Te at 2.3 Å", "on_the_relaxed_bare_face": "each element's outermost atom lies at a depth of 0.0 Å for Te and 1.2 Å for Rh", "note": "The lattice lengths are the unstrained crystal's, and the bare levels the strained film's.", "bare_work_function_eV": 4.8}, "fit": "1 cell of RhTe(10-10) on 2 of Ag(110), with [1-210] along [001], in 23.6 Å² and 32 atoms; the film is strained by +1.9% and +1.4% in the plane and −1.8% along its normal", "values": {"work_of_separation_J_per_m2": 1.51, "shortest_distance_across_A": 2.81, "contact_potential_eV": 0.58}, "standard_errors": {}, "definitions": {"work_of_separation_J_per_m2": "The energy to part the interface into two relaxed slabs, with the film still strained.", "shortest_distance_across_A": "The shortest distance between an atom of the substrate and one of the film.", "contact_potential_eV": "The film's work function less the substrate's, on the bare faces that join."}, "search": ["the learned potential PET-MAD, with D3's dispersion, relaxed 32 placings, and has a work of separation of 1.53 J/m² for this one", "RhTe ends, before relaxing and in one cell of its face, in Te, Rh₂ at 1.2 Å, Te at 2.3 Å"], "other_endings": [], "bonding": "shortest distance across 2.81 Å (Rh–Ag, the film's atom first); contacts within 1.17 times their covalent radii and 0.7 Å of both atoms' shortest: Rh–Ag 12.7 per nm² at 2.81–3.28 Å, Te–Ag 21.2 per nm² at 2.88–3.30 Å", "structure": {"cell_A": [[0.0, 4.083, 0.0], [-5.774, 0.0, 0.0], [0.0, 0.0, 38.4]], "symbols": "Ag Ag Ag Ag Ag Ag Ag Ag Ag Ag Ag Ag Ag Ag Ag Ag Te Rh Rh Te Te Rh Rh Te Te Rh Rh Te Te Rh Rh Te", "substrate_atoms": 16, "positions_from_the_learned_potential_A": [[-1.44, 2.04, 7.23], [-2.88, 0.0, 8.56], [-1.44, 2.04, 10.06], [-2.89, 0.0, 11.48], [-1.46, 2.04, 12.93], [-2.89, 4.08, 14.43], [-1.48, 2.03, 15.82], [-2.99, 4.08, 17.42], [-4.33, 2.04, 7.23], [-5.77, 0.0, 8.56], [-4.33, 2.04, 10.06], [-5.77, 0.0, 11.48], [-4.32, 2.04, 12.91], [-0.01, 4.08, 14.31], [-4.31, 2.03, 15.78], [-5.72, 4.07, 17.08], [-3.52, 4.07, 31.17], [-4.9, 2.02, 29.97], [-2.13, 2.03, 29.97], [-0.63, 4.07, 29.07], [-3.52, 2.03, 27.77], [-4.97, 4.07, 26.74], [-2.08, 4.07, 26.74], [-0.63, 2.03, 25.6], [-3.52, 4.07, 24.42], [-4.98, 2.03, 23.3], [-2.09, 2.03, 23.3], [-0.63, 4.07, 22.22], [-3.63, 2.03, 20.99], [-5.02, 4.07, 19.88], [-2.15, 4.06, 20.08], [-0.8, 2.03, 18.9]], "relaxed_positions_A": [[-1.44, 2.04, 7.23], [-2.88, 0.0, 8.56], [-1.44, 2.04, 10.06], [-2.89, 0.0, 11.48], [-1.46, 2.04, 12.94], [-2.88, 4.08, 14.43], [-1.46, 2.04, 15.84], [-2.95, 4.08, 17.4], [-4.33, 2.04, 7.23], [-5.77, 0.0, 8.56], [-4.33, 2.04, 10.06], [-5.77, 0.0, 11.48], [-4.31, 2.04, 12.93], [0.0, 4.08, 14.32], [-4.28, 2.04, 15.8], [-5.67, 4.08, 17.08], [-3.54, 4.07, 31.16], [-4.93, 2.02, 29.97], [-2.16, 2.03, 29.96], [-0.65, 4.07, 29.07], [-3.54, 2.03, 27.76], [-4.99, 4.07, 26.74], [-2.1, 4.07, 26.74], [-0.66, 2.03, 25.59], [-3.54, 4.07, 24.42], [-4.98, 2.03, 23.3], [-2.1, 2.03, 23.28], [-0.64, 4.07, 22.22], [-3.65, 2.03, 20.97], [-5.06, 4.07, 19.91], [-2.18, 4.07, 20.1], [-0.83, 2.03, 18.88]], "largest_force_eV_per_A": 0.028}, "run_times": ["structure search with the learned potential PET-MAD and D3 (32 atoms): 63 s on 16 vCPUs (Intel Xeon).", "r²SCAN+rVV10 relaxation of a slab in our DFT code, 3 runs (16 to 32 atoms): 17 to 59 s each on 16 vCPUs (AMD EPYC).", "r²SCAN+rVV10 single point of a slab in our DFT code, 3 runs (16 to 32 atoms): 12 to 61 s each on 16 vCPUs (AMD EPYC)."]}